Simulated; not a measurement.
{"film": "amorphous In–Mg oxide (In:Mg = 5:1)", "defect": "one H in an oxygen vacancy", "series": "Single H atoms in oxygen vacancies in amorphous In–Mg oxide (In:Mg = 5:1), from site to site", "method": "Plane-wave PAW DFT in our DFT code, at the one k-point (¼, ¼, ¼) and at the film's own fixed lattice. r²SCAN found the structures, with the middle of a smooth cutoff at 330 eV in the searches and then at 540 eV. HSE06, DD-PBE0 and HISS are single points at those structures, at 510 eV. DD-PBE0 has 1/ε∞ = 0.254 of exact exchange, by the film's calculated ε∞, and HISS is a double range-separated hybrid. An even number of electrons was relaxed without spin, and then tested for a lower magnetic state in r²SCAN, but in the hybrids only at saddles with a narrow gap. \"HSE06, relaxed\" is no single point, but has each structure converged again in HSE06. At each charge DFT relaxed starting structures about the site, and for a full shell that stayed there a learned potential proposed more. The lowest form at the site was taken, which needn't be the lowest in the cell. Where hops were searched, it then settled, step by step, into any lower minimum that it reaches with its electrons kept, either over less than 0.2 eV or, if that minimum is no hop away, by a way no higher than its lowest hop. Values are for the settled form unless they say otherwise. Only forms with the H on metal were searched, and a hydroxyl beside trapped electrons may lie lower, as one did by 1.1 eV in r²SCAN in a cell of amorphous SnO₂. Further electrons count as the defect's if a metal within 4.2 Å of the H has a good share of them, so their trap may be a new bond beside it. Some starts at −1 moved metals, an O or the H by 1 to 3 Å to make room for one, and how fast such a form arises is unknown. The learned potential followed up only the first round of those starts, and only where that gave a new or lower form. A formation energy has the Fermi level at the conduction edge, counts O from ½O₂ and H from ½H₂ at rest, and has Kumagai and Oba's correction for a charge's images. A level (q/q′) is the Fermi level at which those charges tie. Levels are counted from the same method's conduction edge in the perfect cell, with its atoms at rest, so a negative one is in the gap and a positive one in the band. That edge is at Γ, from a 2×2×2 mesh. Electrons that spread over more than a quarter of the atoms are the band's, and give no value. Atoms' shares and charges, lengths and harmonic wavenumbers are r²SCAN's. A free energy adds the ideal gas and three modes for each atom that comes or goes, and no other change in the film's vibrations or edges. To see whether the glass itself had relaxed, each full shell's form was undone, with any missing O put back in the best of up to 25 holes. A form one hop away wasn't, and may include such a gain. It's the end of one of the lowest few hops, and others may end lower. A metal counts as bonded to O and to H within 2.65 and 2.45 Å for In and 2.65 and 2.45 Å for Mg. A bond to O is broken or made if it passes that by 0.15 Å on both sides. Coordinates are in Å from the O, the vacant site, the H or the middle of two H.", "film's_making": "The film is modelled by 6 cubic and periodic cells of 145 atoms, with no surface and no hydrogen of their own. They're fully oxidised (In at +3, Mg at +2), so no cation dopes them, and they have no carriers. A learned potential cooled each from a melt, at 30 K/ps from 1,900 to 700 K, at no pressure. Its cations began mixed at random, and cells so small can't show whether they would separate. 2 more of this film's cells were dropped for beginning to crystallise. r²SCAN relaxed the cells to zero pressure, though a cube keeps a shear stress, mostly of 1 to 2 GPa, and aged them: it put a vacancy (neutral, and +2) or a proton at each O, or a hydride beside each metal atom, relaxed, undid that and relaxed again, and kept forms that were over 0.04 eV lower with no O–O or metal–metal bond. A wider search can still find lower ones. A sputtered or ALD film isn't made so, and its structure may differ.", "known_errors": "A random sample of defects was repeated, across some tens of amorphous oxides of In or Sn with various other cations. At the same structures, 34 r²SCAN levels differed in VASP by 0.03 eV, and 70 formation energies by 0.05 (root mean squares; 2 and 4% of the gap). From each method's conduction edge, 136 levels lay on average 0.53 eV higher in r²SCAN than in the RPA with G₀W₀'s edge, and 0.38 higher in HSE06 (20 and 14% of G₀W₀'s gap). DD-PBE0's and HISS's differed from the RPA's by 2 and 4% of it (root mean squares), though their gaps are 19 and 23% wider. None of those was a one-electron level, or that of a hydroxyl's own search. The following tests are of the same methods in amorphous In–Ga–Zn oxides, and not in this film. At 34 sites r²SCAN's search was repeated with twice the effort and another seed. Of their 60 forms, 49 kept their energy within 0.05 eV. Seven came out lower, by up to 0.4 eV (about 30% of r²SCAN's gap), and four higher, by up to 0.75. Forms in five compositions were relaxed again in cells eight times as large, in r²SCAN at the lower cutoff and with no new search. Some bare vacancies then gave their electrons to the band, and fell by 0.4 to 1.5 eV (30% of r²SCAN's gap or more), so the small cell can hold forms that a film wouldn't. They were all three neutral ones whose filled level lay within 0.3 eV of the conduction edge, three of 13 from there to 0.7, and seven of nine at +1 within 0.6, but none of 13 deeper forms. With electrons kept at the defect, 39 levels moved by 0.05 eV (root mean square; 4% of that gap), and 81 formation energies by 0.06, but 20 others, in which more than five atoms move over 0.5 Å, by 0.18 (15%). Those tests were made before starts that rearrange the film were added at −1. With about twice the starts, that form's energy then stayed within 0.05 eV at 11 of 16 sites, fell at two, by up to 0.7 eV (about half of r²SCAN's gap), and rose at three, by up to 0.5. In cells eight times as large, 20 forms with two electrons trapped beside one H were relaxed again too. Five of the nine whose filled level lay over r²SCAN's conduction edge or within 0.3 eV of it gave them to the band, but none of 11 deeper ones. With their electrons kept, their levels moved by 0.05 eV (root mean square; 3% of r²SCAN's gap).", "lab_check": "Nothing that this method gives for defects in this film has been checked against measurements. Against six measured amorphous oxides with Sn or Mg, HSE06's gaps were on average 31% too narrow, and HISS's and DD-PBE0's 12 and 15% off (root mean squares). What follows is of the same method in oxides of In, Ga and Zn alone. We found no measured thermodynamic level or formation energy of this defect in an amorphous film, so those and their trends with composition are unchecked. In crystalline ZnO, r²SCAN makes H on an O site a shallow donor, as is observed. Five of hydrogen's harmonic wavenumbers in crystalline ZnO and In₂O₃ were 5.3% from measured ones in r²SCAN (root mean square, with the stretches' anharmonicity taken out), which just misses our bar of 5%. This defect's two were 8% low and 5% high. HSE06's gap of amorphous InGaZnO₄ is 21% under measured ones, and DD-PBE0's and HISS's are 8 to 9% over.", "cell": {"atoms": "In50 Mg10 O85", "side_Å": 12.37, "film's_density_g/cm³": 6.47}, "site": "cell 2, site 135 (In2Mg), an O that was chosen at random, apart from its cell's others", "that_O_in_the_perfect_film": {"its_metals_(and_how_many_O_each_has)": "Mg at 2.02 Å (5 O), In at 2.10 Å (5 O), In at 2.18 Å (6 O)", "Bader_charge_e": -1.4, "electron's_potential_energy_over_the_mean_at_O_eV": 0.6, "atoms_within_3.5_Å_xyz": "O 0.00 0.00 0.00; Mg -1.41 -0.03 -1.44; In 0.21 0.78 1.94; In 1.64 0.91 -1.12; In 1.60 -2.11 0.35; O 0.05 0.47 -2.74; O 1.65 -0.86 2.09; O 2.25 -1.10 -1.39; O -2.68 -0.99 -0.34; O 0.60 2.79 -1.30; O -0.76 2.60 1.61; O 0.32 -3.02 -1.11; O 2.88 1.51 0.56; O -2.45 1.76 -1.52; O -1.51 0.19 3.01; In 0.52 -1.72 -2.89; In -1.77 -2.93 -0.54"}, "cell's_gap_eV": {"r²SCAN": 1.14, "HSE06": 2.05, "DD-PBE0": 2.78, "HISS": 2.94, "HSE06, relaxed": 2.12}, "calculated_static_permittivity_in_the_correction": 14.6, "charges": [{"charge": "+1", "starting_structures": "26", "hydrogen_is": "H on metal", "hydrogen": [{"nearest_O_Å": 2.719, "its_metals": "In at 1.84 Å (4 O), In at 2.08 Å (5 O)", "Bader_charge_e": -0.47}], "from_the_chosen_site_Å": 0.4, "film's_change": {"furthest_move": "In by 0.80 Å", "move_over_0.5_Å": "1 In, 1 Mg and 1 O", "bonds_broken": "2 In–O", "bonds_made": "1 In–O and 1 Mg–O"}, "atoms_within_3.5_Å_xyz": "H 0.00 0.00 0.00; In 0.15 0.49 1.77; In 1.57 0.48 -1.28; O -0.06 -0.06 -2.72; O 1.48 -1.25 1.91; O -0.81 2.32 1.39; O 0.61 2.38 -1.40; O 2.08 -1.51 -1.39; Mg -1.98 -0.33 -2.23; O -2.71 -1.20 -0.57; O 2.77 1.14 0.43; In 1.56 -2.65 0.27; O -1.57 -0.14 2.79; In -2.50 2.36 0.21; O -2.54 1.62 -1.73", "H's_wavenumbers_cm⁻¹": [1445, 773, 689], "formation_energy_eV": {"r²SCAN": 2.35, "HSE06": 2.18, "DD-PBE0": 2.5, "HISS": 2.69, "HSE06, relaxed": 2.21}, "of_which_the_images'_correction_in_r²SCAN_eV": 0.07, "to_add_for_a_free_energy_eV": {"for its H, against 0.05 bar of H₂": {"100 °C": 0.3}, "note": "Those two gases can't be in equilibrium together. In H₂, water sets a far lower potential for O, which wasn't calculated."}}, {"charge": "0", "starting_structures": "6, of which 3 gave electrons to the conduction band", "hydrogen_is": "H on metal", "hydrogen": [{"nearest_O_Å": 2.556, "its_metals": "In at 1.83 Å (4 O), In at 1.87 Å (4 O)", "Bader_charge_e": -0.43}], "trapped_electrons": {"of_the_highest_filled_level": "In with 4 O has 24% (and gains 0.46 e), In with 4 O has 13% (and gains 0.23 e)", "closest_of_those_metals": "In–In at 3.27 Å, against 3.28 in the perfect film"}, "from_the_chosen_site_Å": 0.73, "film's_change": {"furthest_move": "O by 3.04 Å", "move_over_0.5_Å": "5 O, 4 In and 1 Mg", "bonds_broken": "8 In–O and 1 Mg–O", "bonds_made": "7 In–O and 2 Mg–O"}, "trapped_electrons'_Kohn–Sham_level_eV": {"r²SCAN": -0.3, "HSE06": -0.8, "DD-PBE0": -1.49, "HISS": -1.41, "HSE06, relaxed": -0.71}, "formation_energy_eV": {"r²SCAN": 4.75, "HSE06": 4.59, "DD-PBE0": 4.62, "HISS": 5.04, "HSE06, relaxed": 4.58}}, {"charge": "−1", "starting_structures": "80, of which 63 gave electrons to the conduction band and 3 went to another place or bonding", "hydrogen_is": "H on metal", "hydrogen": [{"nearest_O_Å": 2.573, "its_metals": "In at 1.83 Å (4 O), In at 1.87 Å (4 O)", "Bader_charge_e": -0.43}], "trapped_electrons": {"of_the_highest_filled_level": "In with 3 O has 19% (and gains 0.58 e), In with 4 O has 17% (and gains 0.58 e)", "closest_of_those_metals": "In–In at 2.77 Å, against 3.28 in the perfect film"}, "from_the_chosen_site_Å": 0.68, "film's_change": {"furthest_move": "O by 3.12 Å", "move_over_0.5_Å": "6 O, 5 In and 1 Mg", "bonds_broken": "10 In–O and 1 Mg–O", "bonds_made": "8 In–O and 2 Mg–O"}, "atoms_within_3.5_Å_xyz": "H 0.00 0.00 0.00; In 1.04 0.24 -1.49; In -0.04 0.32 1.84; O 1.22 -1.47 1.72; O -2.28 -1.27 -0.35; O 0.26 2.24 -1.47; O -1.06 2.12 1.27; O 2.21 -1.50 -1.03; O -0.38 -0.38 -2.86; In 1.17 -2.94 0.16; Mg -2.39 -0.46 -2.18; In 3.17 -0.51 0.80; O -1.80 -0.27 2.79", "H's_wavenumbers_cm⁻¹": [1687, 750, 696], "trapped_electrons'_Kohn–Sham_level_eV": {"r²SCAN": -0.47, "HSE06": -1.04, "DD-PBE0": -1.74, "HISS": -1.64, "HSE06, relaxed": -1.11}, "formation_energy_eV": {"r²SCAN": 4.76, "HSE06": 4.28, "DD-PBE0": 3.99, "HISS": 4.27, "HSE06, relaxed": 4.22}, "of_which_the_images'_correction_in_r²SCAN_eV": 0.08, "to_add_for_a_free_energy_eV": {"note": "Those two gases can't be in equilibrium together. In H₂, water sets a far lower potential for O, which wasn't calculated."}}], "level_(+1/−1)_from_the_conduction_edge_eV": {"r²SCAN": 1.21, "HSE06": 1.05, "DD-PBE0": 0.74, "HISS": 0.79, "HSE06, relaxed": 1.01}, "stable_charge_at_the_conduction_edge,_before_any_hop": {"r²SCAN": "+1", "HSE06": "+1", "DD-PBE0": "+1", "HISS": "+1", "HSE06, relaxed": "+1"}, "those_methods_agree_on_it": true, "formation_energy_of_this_site's_vacancy_with_no_H,_before_any_settling_elsewhere,_by_charge_eV": {"+2": {"r²SCAN": 1.55, "HSE06": 1.42, "DD-PBE0": 2.08, "HISS": 2.31, "HSE06, relaxed": 1.45}}, "energy_of_filling_it_from_H₂,_for_each_H,_with_electrons_at_the_conduction_edge_eV": {"from charge +2 to +1": {"r²SCAN": 0.8, "HSE06": 0.75, "DD-PBE0": 0.42, "HISS": 0.37, "HSE06, relaxed": 0.76}}, "notes": ["At charge +1, the film doesn't go back once the defect is undone, but in r²SCAN stays 0.08 eV over where it began.", "At charge 0, in r²SCAN, the highest filled level lies over the conduction edge or within 0.6 eV of it, so in a larger cell the band may take its electrons.", "At charge −1, the film doesn't go back once the defect is undone, but in r²SCAN stays 0.08 eV over where it began."], "note_on_the_runs": "A run of rough relaxations has up to four, with the time of all and the steps of the longest.", "run_times": ["rough r²SCAN relaxations of a search, in our DFT code, 59 runs (145 atoms): 48 to 1,840 s each on 4 vCPUs (AMD EPYC, AMD EPYC 9755, Intel Xeon).", "relaxations with a learned potential, and not DFT (145 atoms): 7 s on one shared H100.", "r²SCAN relaxation and single point, in our DFT code, 6 runs (145 atoms): 165 to 383 s each on 8 vCPUs (AMD EPYC, AMD EPYC 9755, Intel Xeon).", "single points in HSE06, DD-PBE0, HISS, with the search for lower states, in our DFT code (145 atoms): 646 s on 16 vCPUs (Intel Xeon).", "HSE06 relaxation and single point, in our DFT code (145 atoms): 341 s on 16 vCPUs (AMD EPYC).", "r²SCAN force constants by finite differences, in our DFT code, 3 runs (145 atoms): 118 to 447 s each on 8 vCPUs (AMD EPYC, AMD EPYC 9755, Intel Xeon).", "single points in HSE06, DD-PBE0, HISS, with the search for lower states, in our DFT code, 3 runs (145 atoms): 35 to 128 s each on one H100.", "HSE06 relaxation and single point, in our DFT code, 3 runs (145 atoms): 22 to 78 s each on one H100.", "the molecule O₂ in each method, in our DFT code (2 atoms): 59 s on one H200.", "the molecule H₂ in each method, in our DFT code (2 atoms): 42 s on one H200.", "single points in r²SCAN, HSE06, DD-PBE0, HISS, with the search for lower states, in our DFT code (145 atoms): 117 s on one H100.", "single points in HSE06, with the search for lower states, in our DFT code (145 atoms): 35 s on one H100."]}